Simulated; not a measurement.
{"formula": "Zn2SnSiN4", "space_group": "Pmn2_1", "property": "point defect", "of": {"defect": "Ni on Sn's site"}, "method": {"name": "HSE06 supercell at one k-point, with the atoms held where r²SCAN left them after a search in PBEsol, and corrected for its size", "program": "VASP 6.6.1, with our DFT code for the band gap and the permittivities, and pydefect 0.10.1 for the correction", "known_error": "Twelve levels of V to Ni in five semiconductors, none an oxide or halide, lay 0.2 eV too near the valence band on average and up to 0.75."}, "notes": ["Charges from +4 to −4 were calculated, in a supercell of 64 atoms whose images lie 10.0 Å apart. There, at one mean-value k-point, away from Γ, VASP relaxed 45 defect structures with PBEsol, and then, with r²SCAN, the best at each charge that the defect held. A relaxation stops, often at its first step in the second functional, once it is predicted to gain under 4 meV more in the first or 8 meV in the second, and that gain is counted. One that runs out of steps may have up to 50 meV left. The size correction (after Kumagai and Oba) uses a static permittivity of 9.6 to 11.1 by axis.", "Where Ni has a partly filled d or f shell, its levels are less sure, since its structures and spins come from semilocal functionals, and a hybrid too can misplace such a shell.", "Only the nearest neighbours are listed, so longer bonds may be left out.", "The remaining notes are on the crystal's structure and ground state.", "The gap in r²SCAN is typically 20 to 30% too narrow, by our tests."], "caution": "Some of these results are doubtful; see the notes after them.", "structure": {"cell": {"a": 6.348, "b": 5.623, "c": 5.256}, "sites": [["Zn", "4b", 0.2486, 0.1654, 0], ["Sn", "2a", 0, 0.347, 0.5001], ["Si", "2a", 0, 0.6733, 0.0013], ["N", "2a", 0, 0.3771, 0.8934], ["N", "2a", 0, 0.6765, 0.3331], ["N", "4b", 0.2246, 0.8224, 0.8881]], "relaxed_in": "r²SCAN", "starting_structure": "a calculated one from the Alexandria database"}, "values": {"host_band_gap_eV": 2.55, "stable_charges": [0, -1, -2], "transition_levels": [{"charges": "0/-1", "above_valence_band_eV": 0.6, "below_conduction_band_eV": 1.95}, {"charges": "-1/-2", "above_valence_band_eV": 1.86, "below_conduction_band_eV": 0.7}]}, "ground_state": {"method": "r²SCAN", "program": "our DFT code", "energy_above_hull_meV_per_atom": 21, "magnetic_order": "none"}, "notes_on_the_results": {"notes": ["VASP then ran HSE06 on eight of the defect's structures and on the perfect cell, with the atoms held. Those are the states that were stable in r²SCAN or might become so, with any other spin that lay lowest in PBEsol but that neither of the two could hold, and the hybrid hasn't tested any other charge. The valence-band top is the perfect cell's highest level, moved by r²SCAN's step from its k-point to the true top, and the gap of 2.6 eV is HSE06's by our DFT code. These values leave out spin–orbit coupling, which hardly changes the ground state's gap.", "As the Fermi level rises through the gap, the defect's charge goes from 0 to −1, then −2. (0/−1) lies 0.60 eV above the valence-band top and 1.95 eV below the conduction-band bottom. (−1/−2) lies 1.86 eV above the valence-band top and 0.70 eV below the conduction-band bottom. No positive state was found to be stable in the gap (though the crossing (+1/0) lies only 0.04 eV inside the valence band).", "Counting from the valence-band top, the study from r²SCAN's energies, in the same gap, has (+1/0) at 0.47 eV; (0/−1) at 1.14 eV; (−1/−2) at 2.35 eV.", "At a charge of −2, with two unpaired electrons and 89% of the atoms' spin on one Ni, it has 4 N at 2.04 to 2.06 Å, where Sn had 4 N at 2.05 to 2.08 Å. At a charge of −1, with three unpaired electrons and 70% of the atoms' spin on one Ni, it has 4 N at 1.94 to 1.98 Å, where Sn had 4 N at 2.05 to 2.08 Å. At a charge of 0, with four unpaired electrons and 54% of the atoms' spin on one Ni, it has 4 N at 1.92 to 1.96 Å, where Sn had 4 N at 2.05 to 2.08 Å.", "In HSE06 some of the charge is in a band at a charge of +4, +3 and −4, so those are left out.", "HSE06 often makes so wide a gap too narrow, by a few tenths of an eV or, in the widest, by over 2 eV, so levels may lie further from one edge or both than is given, and one just inside the true gap may be missed."]}, "run_times": {"this_property": ["Our DFT code, r²SCAN single point (16 atoms, 48 k-points): 18 s on 4 vCPUs (Intel Xeon Platinum 8124M).", "Our DFT code, HSE06 single point (16 atoms, 54 k-points): 41 s on 16 vCPUs (AMD EPYC).", "Our DFT code, r²SCAN single point with band energies (16 atoms, 108 k-points, bands at 4 k-points): 18 s on 4 vCPUs (AMD EPYC).", "Our DFT code, r²SCAN DFPT Γ-point phonons, permittivity and Born charges with their ground state (16 atoms, 96 k-points, further k-points of its own for the field's response): 69 s on 16 vCPUs (AMD EPYC).", "pydefect, finite-size charge corrections, 58 runs: 2 to 3 s each on 4 vCPUs, summing to 2.2 min.", "Its runs, timed or not, include those on the perfect crystal, and the semilocal search for the defect's structures."]}}